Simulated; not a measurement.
{"formula": "SrRh2Ga9", "space_group": "P6/mmm", "property": "plasma frequency and Fermi velocity", "method": {"name": "r²SCAN", "program": "The DFT code and BoltzTraP2 26.3.1", "known_error": "In our tests on 28 metals, its plasma frequencies missed the measured ones by 13% in the median and were mostly too high, most of all in the magnets Fe and FeSn, at 1.7 and 2.6 times the measured."}, "notes": ["BoltzTraP2 interpolated the bands from 90 irreducible k-points. The sums over the Fermi surface are at 300 K, without spin–orbit coupling. The plasma frequency is Drude's, unscreened. All electrons are taken to have one mean free path λ, which isn't calculated. Correlations that make electrons heavier are left out."], "values": {"plasma_frequency_eV": 3.33, "rms_fermi_velocity_1e5_m_per_s": 7.56, "resistivity_times_mean_free_path_1e-16_ohm_m2": 34.2, "lowest_plasma_frequency_eV": 3.1, "highest_plasma_frequency_eV": 3.75, "resistivity_times_mean_free_path_along_best_axis_1e-16_ohm_m2": 27.7, "resistivity_times_mean_free_path_along_worst_axis_1e-16_ohm_m2": 38.8}, "structure": {"cell": {"a": 8.088, "c": 3.912}, "sites": [["Sr", "1a", 0, 0, 0], ["Rh", "2c", "1/3", "2/3", 0], ["Ga", "3f", 0.5, 0, 0], ["Ga", "6m", 0.2039, 0.4078, 0.5]], "relaxed_in": "r²SCAN", "starting_structure": "a calculated one from the Alexandria database"}, "ground_state": {"method": "r²SCAN", "program": "dft", "energy_above_hull_meV_per_atom": 37, "magnetic_order": "none"}, "notes_on_the_results": {"notes": ["The plasma frequency is 3.10 eV in the ab plane and 3.75 along c, with a root mean square of 3.33. On their own k-mesh, these sums have 0.14 states per eV and atom at the Fermi level.", "The resistivity times λ is 38.8 × 10⁻¹⁶ Ω m² in the ab plane and 27.7 along c, with a harmonic mean of 34.2."]}, "run_times": {"this_property": ["r²SCAN single point with band energies (12 atoms, 250 k-points, bands at 49 k-points): 25 s on 4 vCPUs (AMD EPYC).", "r²SCAN single point with band energies, 2 runs (12 atoms, 250 k-points): 8 s (bands at 90 k-points) and 21 s (bands at 320 k-points) on 16 vCPUs (AMD EPYC).", "BoltzTraP2, band interpolation and Boltzmann transport, 2 runs (12 atoms, 5 bands): 5 s (49 irreducible k-points) and 6 s (90 irreducible k-points) on 4 vCPUs (AMD EPYC).", "Together these used 10 vCPU-minutes."]}}